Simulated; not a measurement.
{"formula": "LuAu4", "space_group": "I4/m", "property": "phonon-limited electrical resistivity", "method": {"name": "Harmonic phonons and their coupling to the electrons by linear response in r²SCAN, without spin–orbit coupling, and then the Boltzmann equation, whose result our own script scales to the converged plasma energy", "program": "dft", "known_error": "In our tests it gave 0.35 to 1.6 times the measured resistivities of 37 compounds, and typically 0.85 times."}, "notes": ["The mesh of phonons stands for a supercell 12 Å wide. The electrons' smearing of 0.4 eV, with which the phonons were calculated, can hide a weak charge-density wave. For the sums over the Fermi surface, the phonons and their coupling were interpolated onto a much denser mesh.", "The resistivity that is given without an axis is the inverse of the conductivity's mean over directions, the mean free path is a mean too, and the plasma energy a root mean square.", "Spin–orbit coupling is left out, which may matter with Au.", "In our tests on 20 superconductors, λ in r²SCAN was typically 1.5 times the value inferred from experiment."], "caution": "Some of these results are doubtful; see the notes after them.", "structure": {"cell": {"a": 6.706, "c": 4.122}, "sites": [["Lu", "2a", 0, 0, 0], ["Au", "8h", 0.2, 0.3985, 0]], "relaxed_in": "r²SCAN", "starting_structure": "a calculated one from the Materials Project"}, "values": {"resistivity_300K_microohm_cm": 11, "resistivity_by_axis_300K_microohm_cm": {"a": 11, "c": 11}, "resistivity_rise_300K_percent_per_K": 0.34, "resistivity_77K_microohm_cm": 2.4, "resistivity_of_8nm_wire_along_best_of_three_axes_300K_microohm_cm": 25, "current_weighted_mean_free_path_300K_nm": 16, "drude_lifetime_300K_fs": 16, "electronic_thermal_conductivity_by_wiedemann_franz_300K_W_per_m_K": 67, "plasma_energy_eV": 5.3, "plasma_energy_by_axis_eV": {"a": 5.3, "c": 5.2}, "root_mean_square_fermi_speed_1e6_m_per_s": 0.86, "states_of_both_spins_at_fermi_level_per_eV_per_atom": 0.27, "electron_phonon_coupling_lambda": 0.26, "transport_electron_phonon_coupling": 0.26, "phonon_energy_below_which_half_of_the_transport_coupling_lies_meV": 8.5, "phonon_energy_below_which_half_of_the_resistivity_at_77K_lies_meV": 8.3}, "ground_state": {"method": "r²SCAN", "program": "dft", "energy_above_hull_meV_per_atom": 0, "magnetic_order": "none"}, "notes_on_the_results": {"notes": ["In μΩ cm, the resistivity is 1207 times the transport coupling, λ_tr, over the square of the plasma energy in eV, times 0.99 for how fully 300 K excites the phonons, and times 0.99 for the rest: the current favours the states that scatter least, and the bands change within kT of the Fermi level. The rise with temperature and the value at 77 K are by Ziman's formula, which at 77 K lay 10 to 80% above the full Boltzmann equation in our tests.", "The wire is a square one along c, the best of three directions at right angles, whose walls scatter every electron diffusely. Wires in other directions may differ: in our two tests on cubic metals, they gave up to 7% more in NiAl, and about twice as much in ReO₃.", "The mean free path isn't scaled to the converged plasma energy, and its convergence with the mesh for the Fermi surface wasn't checked. With an eighth of the points on the mesh for the Fermi surface, the resistivity comes out within 1%, and the wire's differs by under 1%. The full mesh's density of states is within 3% of the converged one. The phonons' own mesh wasn't refined. The phonons were calculated directly at none of the wavevectors that would double the primitive cell, so an instability there could be missed."]}, "run_times": {"this_property": ["r²SCAN single point, 2 runs (5 atoms): 7 s (96 k-points) and 19 s (1,215 k-points) on 4 vCPUs (Intel Xeon).", "r²SCAN relaxation (5 atoms, 384 k-points, 3 steps): 17 s on 4 vCPUs (Intel Xeon).", "r²SCAN DFPT electron–phonon coupling with its ground state, Boltzmann resistivity and Eliashberg equations (5 atoms, 9×9×9 k-mesh, 3×3×3 q-mesh, 20×20×20 fine k- and q-mesh): 76 min on 60 vCPUs (Intel Xeon).", "Together these used 76 vCPU-hours."]}}